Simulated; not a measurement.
{"formula": "BaRuAgP", "space_group": "P4/nmm", "property": "plasma frequency and Fermi velocity", "method": {"name": "r²SCAN", "program": "The DFT code and BoltzTraP2 26.3.1", "known_error": "In our tests on 28 metals, its plasma frequencies missed the measured ones by 13% in the median and were mostly too high, most of all in the magnets Fe and FeSn, at 1.7 and 2.6 times the measured."}, "notes": ["BoltzTraP2 interpolated the bands from 288 irreducible k-points. The sums over the Fermi surface are at 300 K, without spin–orbit coupling. The plasma frequency is Drude's, unscreened. All electrons are taken to have one mean free path λ, which isn't calculated. Correlations that make electrons heavier are left out."], "values": {"plasma_frequency_eV": 3.13, "rms_fermi_velocity_1e5_m_per_s": 4.24, "resistivity_times_mean_free_path_1e-16_ohm_m2": 24.5, "lowest_plasma_frequency_eV": 1.91, "highest_plasma_frequency_eV": 3.59, "resistivity_times_mean_free_path_along_best_axis_1e-16_ohm_m2": 20.0, "resistivity_times_mean_free_path_along_worst_axis_1e-16_ohm_m2": 44.8}, "structure": {"origin_choice": 2, "cell": {"a": 4.024, "c": 11.592}, "sites": [["Ba", "2c", 0.25, 0.25, 0.251], ["Ru", "2a", 0.75, 0.25, 0], ["Ag", "2b", 0.75, 0.25, 0.5], ["P", "2c", 0.25, 0.25, 0.9005]], "relaxed_in": "r²SCAN", "starting_structure": "a calculated one from the Alexandria database"}, "ground_state": {"method": "r²SCAN", "program": "dft", "energy_above_hull_meV_per_atom": 51, "magnetic_order": "none"}, "notes_on_the_results": {"notes": ["The plasma frequency is 3.59 eV in the ab plane and 1.91 along c, with a root mean square of 3.13. On their own k-mesh, these sums have 0.49 states per eV and atom at the Fermi level.", "The resistivity times λ is 20.0 × 10⁻¹⁶ Ω m² in the ab plane and 44.8 along c, with a harmonic mean of 24.5."]}, "run_times": {"this_property": ["r²SCAN single point with band energies, 2 runs (8 atoms, 256 k-points): 16 s (bands at 50 k-points) and 18 s (bands at 115 k-points) on 4 vCPUs (AMD EPYC).", "r²SCAN single point with band energies, 3 runs (8 atoms, 256 k-points): from 9 s (bands at 288 k-points) to 18 s (bands at 320 k-points) on 16 vCPUs (AMD EPYC), summing to 41 s.", "BoltzTraP2, band interpolation and Boltzmann transport, 3 runs (8 atoms, 6 bands): from 6 s (50 irreducible k-points) to 7 s (288 irreducible k-points) on 4 vCPUs (AMD EPYC), summing to 19 s.", "Together these used 14 vCPU-minutes."]}}